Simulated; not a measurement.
{"formula": "KAs4O6Br", "space_group": "P6/mmm", "property": "core-level shift in X-ray photoemission", "of": {"line": "As 3d", "reference": "arsenic, in space group 166"}, "method": {"name": "r²SCAN without spin–orbit coupling, with a core electron taken out of one atom in a supercell of 36 atoms, and the valence electrons relaxed (ΔSCF). Our own script subtracts the reference crystal's result", "program": "VASP 6.6.1, with our DFT code and pydefect 0.10.1 for a charged supercell's images", "known_error": "In our tests on 16 lines of oxides with a gap, 11 shifts were 0.4 to 1.5 eV above the measured ones, by 1.1 on average, and the others, which were Ti's and those of the narrow-gap Bi₂O₂Se, were up to 0.8 below them."}, "notes": ["The hole leaves the supercell charged. The screening part includes a correction of +0.64 eV for its periodic images, with the electrons' permittivity of 2.9 to 4.2 that our DFT code gives in r²SCAN.", "Where As is bonded to oxygen or fluorine, as here, its line is less sure than usual. In our tests on oxides, a second code's shifts differed from VASP's by 0.3 to 0.5 eV.", "Counted from the valence band's top, as the known error's measurements of such crystals are too, a shift tells as much of that top as of the atom's charge. Counted from the Fermi level, as most spectra are, the line would lie higher by up to that top's real distance from the conduction band. The top is r²SCAN's, whose error differs between kinds of state, so a small shift between two crystals with unlike tops may be the functional's.", "A positive shift is a higher binding energy than the reference's. The initial-state part is from the level's depth in the ground state, and the screening part is positive where the hole is screened less well than in the reference. Satellites, vibrations and surfaces are left out.", "The level's depth is from the crystal's own cell, and the screening part from two runs of the supercell with the same settings, with the hole and without. There the hole's atom is a species of its own, and the others may have softer PAW files.", "The reference was calculated at its measured structure.", "The remaining notes are on the crystal's structure and ground state.", "The gap in r²SCAN+rVV10 is typically 20 to 30% too narrow, by our tests."], "caution": "Some of these results are doubtful; see the notes after them.", "structure": {"cell": {"a": 5.252, "c": 8.805}, "sites": [["K", "1a", 0, 0, 0], ["As", "4h", "1/3", "2/3", 0.2908], ["O", "6i", 0.5, 0, 0.1799], ["Br", "1b", 0, 0, 0.5]], "relaxed_in": "r²SCAN+rVV10", "starting_structure": "a measured one from the Crystallography Open Database"}, "values": {"binding_energy_from_the_valence_band_top_eV": 42.71, "binding_energy_shift_eV": 1.01, "initial_state_part_eV": -0.73, "screening_part_eV": 1.74, "counted_from": "the valence band's top", "reference_counted_from": "the Fermi level"}, "ground_state": {"method": "r²SCAN+rVV10", "program": "our DFT code", "energy_above_hull_meV_per_atom": 0, "magnetic_order": "none"}, "notes_on_the_results": {"notes": ["In the supercell of the reference, arsenic, the hole raises the Fermi level by 0.2 eV, so these energies may all be too low by up to that much."]}, "run_times": {"this_property": ["Our DFT code, r²SCAN DFPT permittivity and Born charges with their ground state (12 atoms, 75 k-points, further k-points of its own for the field's response): 12 s on 16 vCPUs (AMD EPYC).", "pydefect, image-charge correction: 3 s on 4 vCPUs (AMD EPYC).", "Its runs, timed or not, include those on its reference."]}}